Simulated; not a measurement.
{"material": "amorphous Ho₁O₀.₉₁N₀.₃₉ on Si", "family": "amorphous insulators on silicon, germanium and other cubic channels", "design": {"channel": "Si", "host": "Ho", "guest": null, "share": 0.4, "nitrogen": 0.3}, "what": "one periodic stack of amorphous Ho₁O₀.₉₁N₀.₃₉ and Si(001), with two interfaces", "formula": "Ho49N23O55Si88", "method": "A stack is periodic, with two abrupt interfaces on Si(001), and has no native oxide, interlayer, hydrogen or fixed charge. The insulator has just enough extra anions to take the electrons of the faces' cut bonds. The insulator was melted and quenched between the faces by the learned potential PET-MAD, with every mass set to 25 u, under restraints that keep the channel whole, its back bonds free of anions, the anions apart and the film unpolarised. Then r²SCAN relaxed it for up to about eight steps at one k-point, with the channel's inner planes held, and lined up the two sides by the potentials at their atoms. The insulator's edges are medians over 6 cells of the glass alone, which PET-MAD quenched and r²SCAN relaxed. They are from PBE0 with 1/ε∞ of exact exchange, in one snapshot of PET-MAD's zero-point and 300 K vibrations. The channel's edges are HSE06's at r²SCAN's lattice, with the valence edge raised as spin–orbit coupling raises r²SCAN's. The code is our DFT code, but for the channel's lattice and spin–orbit shift and the glass's ε∞, which are VASP's.", "check_against_measurements": {"summary": "This method failed its check, against internal photoemission from one group on 12 channels and photoemission from seven groups on silicon. Between channels, a change in the insulator's conduction edge over the channel's valence edge was 0.68 eV off (root mean square), where 0.5 was allowed and predicting no change gives 0.70. A change of insulator was 0.69 eV off for electrons, against 0.64, and 0.87 for holes, against 0.92. Without silica, both were about twice as far off as predicting no change. Against internal photoemission, the conduction edges of insulators other than silica lay 0.5 eV too low on silicon, on average, and 0.5 eV too high on germanium. Barriers for holes were 0.7 eV too high on average, and Al₂O₃'s and HfO₂'s on silicon 0.9 to 2.3 eV too high. Nine of the alloy channels weren't compared, SiGe among them. The channel's gap, which the barrier for electrons subtracts, is unchecked, as are the density, the permittivity and the bonds.", "properties": {}}, "known_limit": "Where our DFT code holds a lanthanide's 4f shell in the core, it uses pslibrary's PAW files with an added f projector. That projector was set by agreement with VASP, so a repeat in VASP isn't wholly independent.", "caveats": ["The potential feels no long-range field, and it sets where the ions near the interface end up, and so the interface's dipole. Melting eight pairs again in r²SCAN moved their mean barriers by up to 0.7 eV, and the standard errors leave that out.", "A stack has a gap if r²SCAN gives it over 0.3 eV at its one k-point. The others are averaged in, and the mean is unsound if they are the majority.", "The learned potential treated Ho as Y. DFT has Ho with its 4f shell in the core, so the edges leave out any 4f levels.", "By our own rule, a cell is partly crystallised if its cations' strongest Bragg peak is over half a perfect crystal's. Glassy ones have 0.15 to 0.4 of it, and some lie between.", "The hybrid's gaps of these glasses can miss those of real films by about 2 eV either way. Silica's is 9.9 eV against a measured 8.9 (Afanas'ev and Stesmans, 2000)."], "this_stack": {"electron_barrier_ev": 0.905, "hole_barrier_ev": 1.408, "r2scan_gap_at_one_k_point_ev": 1.003}, "mean_of_all_stacks": {"electron_barrier_ev": 0.949, "hole_barrier_ev": 1.363, "percent_with_a_gap": 80.0}, "partly_crystallised": false, "strongest_bragg_peak_of_the_cations": 0.399, "mean_atom_of_the_channel_faces": {"bonds_to_insulator_anions": 2.0, "bonds_to_insulator_cations": 0.0, "bonds_along_the_face": 0.0, "share_with_under_four_bonds": 0.062}, "largest_force_left_ev_angstrom": 0.045, "quench_ps": 13.8, "structure_from_learned_potential": {"lattice_angstrom": [[10.88, 0.0, 0.0], [0.0, 10.88, 0.0], [0.0, 0.0, 32.882]], "sites_fractional": [["Si", 0.0216, 0.026, 0.4157], ["Si", 0.2312, 0.2287, 0.4155], ["Si", 0.9662, 0.4837, 0.4113], ["Si", 0.2559, 0.769, 0.4113], ["Si", 0.4819, 0.9748, 0.4169], ["Si", 0.7732, 0.2696, 0.4181], ["Si", 0.5288, 0.499, 0.4139], ["Si", 0.7296, 0.7255, 0.4182], ["Si", 0.1206, 0.3732, 0.3748], ["Si", 0.3748, 0.1211, 0.3746], ["Si", 0.1186, 0.8797, 0.3715], ["Si", 0.3715, 0.6134, 0.3767], ["Si", 0.633, 0.3656, 0.3714], ["Si", 0.8765, 0.1283, 0.3744], ["Si", 0.6265, 0.8716, 0.3747], ["Si", 0.8645, 0.6255, 0.371], ["Si", 0.9997, 0.2501, 0.3313], ["Si", 0.2509, 0.0003, 0.3308], ["Si", 0.9962, 0.7492, 0.3312], ["Si", 0.2474, 0.4958, 0.3325], ["Si", 0.4983, 0.2463, 0.3319], ["Si", 0.7509, 0.9994, 0.3329], ["Si", 0.4977, 0.7459, 0.3332], ["Si", 0.7468, 0.4982, 0.3295], ["Si", 0.125, 0.125, 0.2895], ["Si", 0.375, 0.375, 0.2895], ["Si", 0.125, 0.625, 0.2895], ["Si", 0.375, 0.875, 0.2895], ["Si", 0.625, 0.125, 0.2895], ["Si", 0.875, 0.375, 0.2895], ["Si", 0.625, 0.625, 0.2895], ["Si", 0.875, 0.875, 0.2895], ["Si", 0.0, 0.0, 0.2482], ["Si", 0.25, 0.25, 0.2482], ["Si", 0.0, 0.5, 0.2482], ["Si", 0.25, 0.75, 0.2482], ["Si", 0.5, 0.0, 0.2482], ["Si", 0.75, 0.25, 0.2482], ["Si", 0.5, 0.5, 0.2482], ["Si", 0.75, 0.75, 0.2482], ["Si", 0.125, 0.375, 0.2068], ["Si", 0.375, 0.125, 0.2068], ["Si", 0.125, 0.875, 0.2068], ["Si", 0.375, 0.625, 0.2068], ["Si", 0.625, 0.375, 0.2068], ["Si", 0.875, 0.125, 0.2068], ["Si", 0.625, 0.875, 0.2068], ["Si", 0.875, 0.625, 0.2068], ["Si", 0.0, 0.25, 0.1654], ["Si", 0.25, 0.0, 0.1654], ["Si", 0.0, 0.75, 0.1654], ["Si", 0.25, 0.5, 0.1654], ["Si", 0.5, 0.25, 0.1654], ["Si", 0.75, 0.0, 0.1654], ["Si", 0.5, 0.75, 0.1654], ["Si", 0.75, 0.5, 0.1654], ["Si", 0.125, 0.125, 0.1241], ["Si", 0.375, 0.375, 0.1241], ["Si", 0.125, 0.625, 0.1241], ["Si", 0.375, 0.875, 0.1241], ["Si", 0.625, 0.125, 0.1241], ["Si", 0.875, 0.375, 0.1241], ["Si", 0.625, 0.625, 0.1241], ["Si", 0.875, 0.875, 0.1241], ["Si", 0.9994, 0.0077, 0.0824], ["Si", 0.2536, 0.2433, 0.081], ["Si", 0.0071, 0.4949, 0.0822], ["Si", 0.2504, 0.7485, 0.083], ["Si", 0.4959, 0.0042, 0.0821], ["Si", 0.7432, 0.2586, 0.0815], ["Si", 0.5036, 0.5027, 0.0813], ["Si", 0.752, 0.7432, 0.0838], ["Si", 0.1313, 0.3674, 0.0392], ["Si", 0.3804, 0.1278, 0.0353], ["Si", 0.1384, 0.8882, 0.0436], ["Si", 0.3725, 0.6226, 0.0403], ["Si", 0.636, 0.3956, 0.0361], ["Si", 0.8688, 0.1347, 0.0414], ["Si", 0.6148, 0.8634, 0.046], ["Si", 0.8827, 0.6219, 0.0426], ["Si", 0.976, 0.2771, 0.9979], ["Si", 0.2734, 0.9763, 0.9936], ["Si", 0.9915, 0.7781, 0.0095], ["Si", 0.2754, 0.4753, 0.998], ["Si", 0.4957, 0.2806, 0.9976], ["Si", 0.7593, 0.9707, 0.0103], ["Si", 0.4804, 0.7625, 0.9993], ["Si", 0.792, 0.504, 0.9892], ["Ho", 0.7962, 0.8139, 0.9322], ["N", 0.1359, 0.4663, 0.5267], ["O", 0.7881, 0.245, 0.7887], ["N", 0.7069, 0.1671, 0.876], ["O", 0.2147, 0.5294, 0.9567], ["N", 0.6116, 0.7773, 0.5884], ["Ho", 0.9533, 0.4342, 0.4991], ["Ho", 0.4401, 0.8893, 0.7586], ["N", 0.654, 0.7967, 0.8841], ["Ho", 0.659, 0.9763, 0.8468], ["Ho", 0.8109, 0.7565, 0.5624], ["O", 0.5986, 0.4841, 0.5589], ["Ho", 0.3594, 0.0774, 0.6525], ["Ho", 0.4543, 0.6369, 0.5836], ["O", 0.1865, 0.9595, 0.6412], ["N", 0.5623, 0.4259, 0.7558], ["N", 0.4153, 0.8227, 0.6948], ["Ho", 0.2317, 0.7633, 0.6642], ["Ho", 0.0938, 0.5931, 0.581], ["O", 0.5714, 0.2241, 0.9593], ["Ho", 0.8825, 0.7184, 0.8297], ["N", 0.5208, 0.9972, 0.467], ["Ho", 0.6207, 0.5987, 0.9009], ["Ho", 0.7206, 0.1268, 0.6477], ["Ho", 0.9951, 0.9931, 0.6705], ["Ho", 0.4449, 0.8348, 0.9058], ["O", 0.4133, 0.6371, 0.8813], ["Ho", 0.5084, 0.3106, 0.5855], ["O", 0.2049, 0.7572, 0.4588], ["O", 0.3857, 0.3789, 0.9785], ["O", 0.956, 0.9629, 0.4556], ["Ho", 0.9445, 0.1094, 0.8179], ["N", 0.7894, 0.9072, 0.6807], ["O", 0.2526, 0.8519, 0.8715], ["O", 0.5442, 0.4079, 0.8742], ["Ho", 0.7602, 0.3425, 0.846], ["O", 0.0079, 0.1907, 0.958], ["Ho", 0.4977, 0.2183, 0.483], ["O", 0.3735, 0.8638, 0.421], ["O", 0.0766, 0.2647, 0.7805], ["O", 0.9609, 0.727, 0.8913], ["O", 0.041, 0.7788, 0.6921], ["O", 0.9007, 0.9795, 0.9142], ["O", 0.8237, 0.5729, 0.5251], ["O", 0.5159, 0.4338, 0.4597], ["O", 0.5663, 0.1696, 0.5408], ["O", 0.7014, 0.194, 0.4547], ["Ho", 0.1818, 0.1408, 0.7422], ["Ho", 0.2744, 0.393, 0.6622], ["Ho", 0.7903, 0.4491, 0.5838], ["O", 0.1164, 0.441, 0.8914], ["Ho", 0.5981, 0.8357, 0.6565], ["O", 0.7682, 0.9703, 0.535], ["Ho", 0.1912, 0.2932, 0.565], ["O", 0.3828, 0.8711, 0.9805], ["Ho", 0.9108, 0.114, 0.557], ["O", 0.236, 0.5778, 0.7038], ["O", 0.0172, 0.5705, 0.4492], ["O", 0.3047, 0.2867, 0.4538], ["O", 0.2899, 0.0086, 0.7815], ["N", 0.0701, 0.6226, 0.808], ["O", 0.0222, 0.7921, 0.5401], ["O", 0.0947, 0.0674, 0.8638], ["O", 0.9022, 0.3109, 0.5491], ["Ho", 0.0809, 0.8969, 0.9095], ["N", 0.4709, 0.0159, 0.8738], ["N", 0.6593, 0.6347, 0.6951], ["Ho", 0.3816, 0.8282, 0.4909], ["O", 0.613, 0.0002, 0.7748], ["N", 0.4214, 0.6956, 0.7833], ["O", 0.7297, 0.5548, 0.8301], ["O", 0.1476, 0.4249, 0.6139], ["Ho", 0.7373, 0.9795, 0.47], ["Ho", 0.0985, 0.4259, 0.8235], ["Ho", 0.2629, 0.6906, 0.8282], ["N", 0.7732, 0.7703, 0.4656], ["Ho", 0.7418, 0.5608, 0.754], ["N", 0.6877, 0.3165, 0.6229], ["N", 0.8745, 0.3766, 0.4356], ["O", 0.7224, 0.2313, 0.7062], ["Ho", 0.6273, 0.428, 0.6751], ["N", 0.8981, 0.3947, 0.9755], ["O", 0.3301, 0.2395, 0.6153], ["Ho", 0.8026, 0.1386, 0.9348], ["O", 0.7029, 0.9886, 0.9646], ["O", 0.6226, 0.6148, 0.4273], ["O", 0.8711, 0.8695, 0.9997], ["O", 0.8962, 0.0726, 0.6194], ["O", 0.0425, 0.7481, 0.9639], ["N", 0.2489, 0.7173, 0.5994], ["Ho", 0.9174, 0.2814, 0.73], ["N", 0.4358, 0.6467, 0.512], ["Ho", 0.1029, 0.2332, 0.9022], ["Ho", 0.1809, 0.9076, 0.5729], ["Ho", 0.3076, 0.4792, 0.4912], ["O", 0.3607, 0.9318, 0.5459], ["O", 0.1292, 0.1234, 0.4308], ["O", 0.8469, 0.9264, 0.8204], ["Ho", 0.8022, 0.9199, 0.7497], ["O", 0.5343, 0.7084, 0.9571], ["O", 0.3018, 0.2453, 0.886], ["O", 0.9525, 0.2911, 0.8577], ["Ho", 0.2905, 0.0422, 0.8469], ["N", 0.5466, 0.0321, 0.6295], ["O", 0.0562, 0.1804, 0.6923], ["Ho", 0.6078, 0.2221, 0.7567], ["O", 0.8567, 0.7286, 0.7613], ["N", 0.8891, 0.6274, 0.6092], ["N", 0.4494, 0.4849, 0.6481], ["Ho", 0.443, 0.615, 0.7149], ["O", 0.2065, 0.0049, 0.9508], ["O", 0.3726, 0.3369, 0.5322], ["N", 0.7824, 0.5917, 0.9457], ["O", 0.106, 0.1002, 0.5571], ["O", 0.3376, 0.1996, 0.7054], ["N", 0.9087, 0.4862, 0.7237], ["Ho", 0.321, 0.4579, 0.8983], ["Ho", 0.6243, 0.5777, 0.4991], ["Ho", 0.0547, 0.6238, 0.7389], ["O", 0.9622, 0.0452, 0.7522], ["Ho", 0.5102, 0.2063, 0.8968], ["O", 0.2945, 0.4796, 0.8305], ["Ho", 0.9935, 0.7612, 0.4749], ["Ho", 0.8548, 0.694, 0.6718], ["Ho", 0.006, 0.565, 0.9335], ["Ho", 0.4928, 0.516, 0.8128], ["Ho", 0.5577, 0.9765, 0.5636]]}, "structure_after_r2scan": {"lattice_angstrom": [[10.88, 0.0, 0.0], [0.0, 10.88, 0.0], [0.0, 0.0, 32.882]], "sites_fractional": [["Si", 0.021, 0.0286, 0.4152], ["Si", 0.2318, 0.2309, 0.4155], ["Si", 0.9654, 0.4864, 0.4126], ["Si", 0.2558, 0.7723, 0.4117], ["Si", 0.4814, 0.9767, 0.4168], ["Si", 0.7725, 0.2717, 0.4187], ["Si", 0.5274, 0.5025, 0.4142], ["Si", 0.7287, 0.7269, 0.4181], ["Si", 0.12, 0.3763, 0.3756], ["Si", 0.3746, 0.123, 0.3746], ["Si", 0.1178, 0.8806, 0.3716], ["Si", 0.3693, 0.6148, 0.3771], ["Si", 0.6324, 0.3683, 0.372], ["Si", 0.8751, 0.1307, 0.3746], ["Si", 0.6256, 0.8726, 0.3748], ["Si", 0.8636, 0.6257, 0.3713], ["Si", 0.0003, 0.2514, 0.3316], ["Si", 0.2511, 0.0007, 0.3308], ["Si", 0.9959, 0.7487, 0.3313], ["Si", 0.2471, 0.4961, 0.3325], ["Si", 0.4991, 0.2477, 0.3319], ["Si", 0.7511, 0.9998, 0.3328], ["Si", 0.4971, 0.746, 0.3332], ["Si", 0.7471, 0.4984, 0.3294], ["Si", 0.125, 0.125, 0.2895], ["Si", 0.375, 0.375, 0.2895], ["Si", 0.125, 0.625, 0.2895], ["Si", 0.375, 0.875, 0.2895], ["Si", 0.625, 0.125, 0.2895], ["Si", 0.875, 0.375, 0.2895], ["Si", 0.625, 0.625, 0.2895], ["Si", 0.875, 0.875, 0.2895], ["Si", 0.0, 0.0, 0.2482], ["Si", 0.25, 0.25, 0.2482], ["Si", 0.0, 0.5, 0.2482], ["Si", 0.25, 0.75, 0.2482], ["Si", 0.5, 0.0, 0.2482], ["Si", 0.75, 0.25, 0.2482], ["Si", 0.5, 0.5, 0.2482], ["Si", 0.75, 0.75, 0.2482], ["Si", 0.125, 0.375, 0.2068], ["Si", 0.375, 0.125, 0.2068], ["Si", 0.125, 0.875, 0.2068], ["Si", 0.375, 0.625, 0.2068], ["Si", 0.625, 0.375, 0.2068], ["Si", 0.875, 0.125, 0.2068], ["Si", 0.625, 0.875, 0.2068], ["Si", 0.875, 0.625, 0.2068], ["Si", 0.0, 0.25, 0.1654], ["Si", 0.25, 0.0, 0.1654], ["Si", 0.0, 0.75, 0.1654], ["Si", 0.25, 0.5, 0.1654], ["Si", 0.5, 0.25, 0.1654], ["Si", 0.75, 0.0, 0.1654], ["Si", 0.5, 0.75, 0.1654], ["Si", 0.75, 0.5, 0.1654], ["Si", 0.125, 0.125, 0.1241], ["Si", 0.375, 0.375, 0.1241], ["Si", 0.125, 0.625, 0.1241], ["Si", 0.375, 0.875, 0.1241], ["Si", 0.625, 0.125, 0.1241], ["Si", 0.875, 0.375, 0.1241], ["Si", 0.625, 0.625, 0.1241], ["Si", 0.875, 0.875, 0.1241], ["Si", 0.9989, 0.008, 0.0819], ["Si", 0.2539, 0.2431, 0.0807], ["Si", 0.007, 0.4945, 0.0818], ["Si", 0.2489, 0.7492, 0.0833], ["Si", 0.4974, 0.0028, 0.0814], ["Si", 0.743, 0.2577, 0.0807], ["Si", 0.5042, 0.5013, 0.0811], ["Si", 0.7526, 0.7438, 0.0834], ["Si", 0.1297, 0.3649, 0.0383], ["Si", 0.381, 0.1278, 0.0344], ["Si", 0.1372, 0.8879, 0.043], ["Si", 0.3694, 0.6212, 0.0412], ["Si", 0.6363, 0.3955, 0.0345], ["Si", 0.8682, 0.134, 0.0395], ["Si", 0.6171, 0.8628, 0.0442], ["Si", 0.8838, 0.6228, 0.0419], ["Si", 0.9747, 0.2773, 0.9958], ["Si", 0.2736, 0.9752, 0.9937], ["Si", 0.9932, 0.7775, 0.0077], ["Si", 0.2738, 0.4752, 0.9978], ["Si", 0.4944, 0.2809, 0.996], ["Si", 0.7613, 0.9685, 0.0071], ["Si", 0.4767, 0.7591, 0.0002], ["Si", 0.7952, 0.5074, 0.9883], ["Ho", 0.803, 0.811, 0.9277], ["N", 0.13, 0.4633, 0.5284], ["O", 0.7919, 0.2597, 0.7893], ["N", 0.7117, 0.1567, 0.8708], ["O", 0.2132, 0.5288, 0.9561], ["N", 0.6084, 0.778, 0.5893], ["Ho", 0.9461, 0.4395, 0.5007], ["Ho", 0.4409, 0.8849, 0.7576], ["N", 0.643, 0.7897, 0.8866], ["Ho", 0.6485, 0.9617, 0.8458], ["Ho", 0.8101, 0.751, 0.5628], ["O", 0.592, 0.483, 0.5603], ["Ho", 0.348, 0.0731, 0.6507], ["Ho", 0.452, 0.6409, 0.5827], ["O", 0.1826, 0.95, 0.6384], ["N", 0.5631, 0.4209, 0.7573], ["N", 0.4132, 0.8152, 0.6945], ["Ho", 0.2294, 0.758, 0.6636], ["Ho", 0.0919, 0.5825, 0.5842], ["O", 0.5649, 0.2257, 0.9561], ["Ho", 0.8902, 0.7036, 0.8272], ["N", 0.5192, 0.0003, 0.4668], ["Ho", 0.6117, 0.5977, 0.9062], ["Ho", 0.7172, 0.127, 0.6493], ["Ho", 0.9838, 0.9773, 0.6631], ["Ho", 0.4391, 0.8308, 0.9069], ["O", 0.4074, 0.6358, 0.8821], ["Ho", 0.5043, 0.3107, 0.5877], ["O", 0.2043, 0.7638, 0.4592], ["O", 0.3847, 0.381, 0.9776], ["O", 0.9559, 0.9684, 0.4557], ["Ho", 0.9241, 0.0872, 0.8313], ["N", 0.7901, 0.901, 0.6824], ["O", 0.2503, 0.848, 0.8701], ["O", 0.5545, 0.4075, 0.8733], ["Ho", 0.7678, 0.3475, 0.8468], ["O", 0.0029, 0.1913, 0.955], ["Ho", 0.499, 0.2159, 0.4841], ["O", 0.3755, 0.864, 0.4212], ["O", 0.0899, 0.2914, 0.7706], ["O", 0.9639, 0.7252, 0.8898], ["O", 0.0393, 0.768, 0.6899], ["O", 0.9029, 0.982, 0.9063], ["O", 0.8129, 0.5731, 0.5261], ["O", 0.5127, 0.4346, 0.4596], ["O", 0.5601, 0.1705, 0.5424], ["O", 0.6989, 0.1969, 0.4551], ["Ho", 0.1583, 0.1267, 0.7435], ["Ho", 0.2718, 0.3829, 0.6643], ["Ho", 0.7824, 0.4471, 0.5847], ["O", 0.1201, 0.4401, 0.8902], ["Ho", 0.5978, 0.8352, 0.657], ["O", 0.7611, 0.9724, 0.5343], ["Ho", 0.1892, 0.2881, 0.5662], ["O", 0.3832, 0.87, 0.9805], ["Ho", 0.9045, 0.1146, 0.5555], ["O", 0.233, 0.5724, 0.7022], ["O", 0.0128, 0.5752, 0.4505], ["O", 0.304, 0.2868, 0.4546], ["O", 0.2928, 0.0052, 0.7802], ["N", 0.0765, 0.6142, 0.8056], ["O", 0.0149, 0.796, 0.5398], ["O", 0.1001, 0.0658, 0.8648], ["O", 0.8882, 0.3115, 0.5481], ["Ho", 0.0852, 0.8929, 0.9089], ["N", 0.4674, 0.0108, 0.8733], ["N", 0.6538, 0.6289, 0.6947], ["Ho", 0.3822, 0.8287, 0.4913], ["O", 0.6171, 0.9931, 0.7749], ["N", 0.4225, 0.6934, 0.7832], ["O", 0.7445, 0.5499, 0.8265], ["O", 0.1452, 0.4164, 0.6155], ["Ho", 0.7354, 0.9799, 0.4704], ["Ho", 0.1095, 0.4214, 0.8215], ["Ho", 0.2671, 0.6838, 0.828], ["N", 0.7778, 0.7756, 0.4641], ["Ho", 0.7415, 0.5591, 0.7532], ["N", 0.6853, 0.3144, 0.6244], ["N", 0.8743, 0.3784, 0.4364], ["O", 0.7168, 0.2256, 0.7086], ["Ho", 0.6237, 0.4191, 0.678], ["N", 0.9029, 0.4002, 0.974], ["O", 0.3266, 0.2341, 0.6144], ["Ho", 0.8054, 0.1338, 0.9315], ["O", 0.7088, 0.9868, 0.9607], ["O", 0.6214, 0.6171, 0.4286], ["O", 0.8732, 0.8677, 0.9952], ["O", 0.8797, 0.0636, 0.6158], ["O", 0.0461, 0.7467, 0.9621], ["N", 0.246, 0.7111, 0.5991], ["Ho", 0.9127, 0.2822, 0.7325], ["N", 0.4327, 0.6462, 0.5129], ["Ho", 0.1085, 0.2331, 0.9015], ["Ho", 0.1781, 0.9001, 0.572], ["Ho", 0.3038, 0.4739, 0.4937], ["O", 0.3602, 0.9274, 0.5467], ["O", 0.1293, 0.1255, 0.43], ["O", 0.8346, 0.9034, 0.8228], ["Ho", 0.8117, 0.9191, 0.752], ["O", 0.521, 0.6968, 0.9578], ["O", 0.307, 0.2472, 0.8853], ["O", 0.9571, 0.2847, 0.8583], ["Ho", 0.2894, 0.0338, 0.8452], ["N", 0.544, 0.031, 0.6313], ["O", 0.0177, 0.1446, 0.6955], ["Ho", 0.6184, 0.2199, 0.7618], ["O", 0.8597, 0.7248, 0.7599], ["N", 0.8861, 0.6248, 0.6093], ["N", 0.4474, 0.4699, 0.6511], ["Ho", 0.4414, 0.6106, 0.7137], ["O", 0.2072, 0.9996, 0.9502], ["O", 0.3681, 0.3372, 0.5341], ["N", 0.7845, 0.5959, 0.9447], ["O", 0.0997, 0.0987, 0.5588], ["O", 0.2984, 0.1919, 0.7005], ["N", 0.9013, 0.4861, 0.7202], ["Ho", 0.3205, 0.4553, 0.8987], ["Ho", 0.6166, 0.5711, 0.5002], ["Ho", 0.055, 0.6136, 0.7365], ["O", 0.9649, 0.0473, 0.7686], ["Ho", 0.513, 0.2039, 0.8937], ["O", 0.3021, 0.4771, 0.8307], ["Ho", 0.9926, 0.7679, 0.475], ["Ho", 0.85, 0.685, 0.6729], ["Ho", 0.0105, 0.564, 0.9326], ["Ho", 0.499, 0.5155, 0.8132], ["Ho", 0.5568, 0.9769, 0.5654]]}, "definitions": "The barrier for holes is the channel's valence edge less the insulator's, and that for electrons is the insulator's conduction edge less the channel's. By our own rule, the glass's valence edge passes over one filled level for every 20 anions, which in oxides usually puts it 0.2 to 0.7 eV under the highest, and with nitrogen can put it further. Its conduction edge passes over up to as many empty levels that are spread over fewer than ten atoms.", "run_times": ["r²SCAN and HSE06 on the channel's crystal in our DFT code (8 atoms): 26 s on 16 vCPUs (Intel Xeon).", "melt, quench and vibrations of the glass with PET-MAD, 6 runs (99 atoms): 2,277 to 2,701 s each on 4 vCPUs (AMD EPYC).", "r²SCAN relaxation of the glass in our DFT code, 6 runs (99 atoms): 150 to 256 s each on 16 vCPUs (AMD EPYC, Intel Xeon).", "levels of the glass in our DFT code, once with HSE06 and twice with dielectric-dependent PBE0, 6 runs (99 atoms): 302 to 2,046 s each on 16 vCPUs (AMD EPYC, Intel Xeon).", "melt and quench of the insulator on the channel with PET-MAD, 10 runs (215 atoms): 451 to 3,011 s each on 16 vCPUs (AMD EPYC, Intel Xeon).", "r²SCAN relaxation of the stack in our DFT code, 10 runs (215 atoms): 160 to 277 s each on 16 vCPUs (AMD EPYC, Intel Xeon)."]}